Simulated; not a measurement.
{"formula": "NiCu6Au5", "space_group": "Cmmm", "property": "electric field gradients and quadrupole couplings", "method": {"name": "r²SCAN", "program": "dft", "known_error": "These runs use's own PAW data, which differ from the ground state's."}, "notes": ["The gradients are for atoms at rest. Vzz is the tensor's principal value of largest size. A coupling is the size of eQVzz/h, for the isotope's tabulated quadrupole moment Q (Stone, IAEA, INDC(NDS)-0833, 2021). A site's number counts its element's sites in the structure's order.", "Spin–orbit coupling is left out, which can move the gradients at and beside Au. In our tests it moved some heavy elements' by next to nothing, and Bi's in Bi₂Se₃ by over half."], "caution": "Some of these results are doubtful; see the notes after them.", "values": {"sites": {"Ni": {"Vzz_1e21_V_per_m2": null}, "Cu1": {"Vzz_1e21_V_per_m2": -0.89, "asymmetry": 0.6, "isotope": "63Cu", "quadrupole_coupling_size_MHz": 4.74, "highest_NQR_line_MHz": 2.51}, "Cu2": {"Vzz_1e21_V_per_m2": -1.01, "asymmetry": 0.38, "isotope": "63Cu", "quadrupole_coupling_size_MHz": 5.35, "highest_NQR_line_MHz": 2.74}, "Au1": {"Vzz_1e21_V_per_m2": 5.12, "asymmetry": 0.16, "Vzz_axis": "along c", "isotope": "197Au", "quadrupole_coupling_size_MHz": 67.7, "highest_NQR_line_MHz": 34.0}, "Au2": {"Vzz_1e21_V_per_m2": 7.02, "asymmetry": 0.14, "Vzz_axis": "along c", "isotope": "197Au", "quadrupole_coupling_size_MHz": 92.9, "highest_NQR_line_MHz": 46.6}, "Au3": {"Vzz_1e21_V_per_m2": 9.62, "asymmetry": 0.04, "Vzz_axis": "along c", "isotope": "197Au", "quadrupole_coupling_size_MHz": 127, "highest_NQR_line_MHz": 63.7}}}, "structure": {"cell": {"a": 3.914, "b": 11.767, "c": 7.264}, "sites": [["Ni", "2a", 0, 0, 0], ["Cu", "4l", 0, 0.5, 0.2425], ["Cu", "8n", 0, 0.1616, 0.2418], ["Au", "2d", 0, 0, 0.5], ["Au", "4i", 0, 0.3393, 0], ["Au", "4j", 0, 0.3324, 0.5]], "relaxed_in": "r²SCAN", "starting_structure": "a calculated one from the Alexandria database"}, "ground_state": {"method": "r²SCAN", "program": "dft", "energy_above_hull_meV_per_atom": 22, "magnetic_order": "none"}, "notes_on_the_results": {"notes": ["In 10²¹ V/m², Vzz comes out as −0.53 (asymmetry 0.75) at Ni. That isn't given as a value, since it changes much with the k-points.", "At Au1, a coarser mesh of k-points changes the gradient by 9%.", "At Au2, a coarser mesh of k-points changes the gradient by 8%.", "By Löwdin's projections in the DFT code, Au1's d orbitals hold 9.74 electrons, and dxy + dx²−y² − (dxz + dyz)/2 − dz² is −0.01, with z along the axis of Vzz; Au2's d orbitals hold 9.74 electrons, and dxy + dx²−y² − (dxz + dyz)/2 − dz² is −0.01, with z along the axis of Vzz; Au3's d orbitals hold 9.75 electrons, and dxy + dx²−y² − (dxz + dyz)/2 − dz² is −0.02, with z along the axis of Vzz. These counts move charge from anions to cations, so they compare only between sites with like neighbours, and to about 0.03 electron. A positive imbalance makes Vzz more positive, but uneven p orbitals, which aren't counted, often outweigh it.", "The gradient at Au1, Au2 and Au3 is less sure than the known error says. Those of linear gold(I) were 11 to 38% too small, and those of square-planar gold(III) up to 1.9 mm/s off, most of all where the measured one is near zero.", "At Cu1 and Cu2, a coarser mesh of k-points may change the gradient by up to a quarter, or by 0.04 × 10²¹ V/m² where it is small."]}, "run_times": {"this_property": ["r²SCAN single point with electric field gradients (12 atoms, 1,152 k-points): 5.1 min on 4 vCPUs (Intel Xeon).", "r²SCAN single point with electric field gradients on a coarser k-mesh as a check (12 atoms, 540 k-points): 77 s on 4 vCPUs (Intel Xeon).", "r²SCAN single point (12 atoms, 540 k-points): 51 s on 4 vCPUs (AMD EPYC).", "Together these used 29 vCPU-minutes."]}}